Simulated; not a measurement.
{"material": "Hf₂Pd on InAlAs₂(001)", "family": "metallic compounds on III–V and II–VI semiconductors", "design": {"semiconductor": "InAlAs2", "face": "(001)", "contact": "Hf2Pd"}, "name": "Hf₂Pd on InAlAs₂(001)", "semiconductor": "InAlAs2", "semiconductor_face": "(001)", "contact": "Hf2Pd", "contact_structure": "relaxed from COD 1522586", "contact_space_group": "I4/mmm", "spin": "none, so any magnetic order is left out", "terminating_element": null, "segregated_element": null, "method": "Periodic cells of alternating semiconductor and contact, each with two interfaces and its own orientation of the contact, which takes the strain. The learned potential PET-MAD chose each cell's endings and arrangement. Our DFT code then relaxed all but the semiconductor's middle in r²SCAN (PAW, 480 eV). A barrier joins r²SCAN's Fermi level to the bulk's HSE06 band edges through the electrostatic potential in that middle, with spin–orbit coupling in the valence edge. It and the interface energy are means of the cell's two interfaces. The interface energy is against the bulk semiconductor and the strained contact, whose strain energy is the learned potential's, at the chemical potentials given, which are in the middle of any range that is left free, and against the pure element for any added atoms. That with no reservoir has each cell at the potentials that favour it least, of those that the two crystals allow with the difference between the two mixed elements held as given. A relaxation has settled once its forces are under 0.12 eV/Å and the next step promises under 0.03 eV, or once they are under 0.35 eV/Å and two steps have gained under 0.03 eV.", "check_against_measurements": {"summary": "This method failed its comparison with measurements on such contacts. Against 47 published barriers of cleanly laid contacts on III–V crystals, nearly all pure metals and two on an antimony-covered face, it was 0.30 eV off (root mean square), and 0.19 eV too low on average. The difference between two contacts on one crystal was 0.22 eV off, which is worse than the 0.17 eV of predicting none, though the difference between two semiconductors under one metal did beat that. These compounds, the ordered alloys and interface energies are unchecked. So these values are this method's, and aren't known to be a real contact's.", "properties": {}}, "notes": ["arsenic's chemical potential is against its layers as r²SCAN relaxed them, which lie much further apart than in grey arsenic", "every interface is clean and at 0 K; the search lets the outer 3 to 4 Å of each crystal mix, which for a reactive metal can take up most or all of the contact, as that may be only 11 Å thick", "the search is short and can miss the lowest arrangement, and the barriers have no image lowering or band bending", "the k-mesh is shifted to leave out the zone's centre, so states at a band's very edge aren't sampled; a negative barrier means that the Fermi level lies in the band, and its size is rough", "VASP supplied the band edges' small steps from the k-mesh to the true extrema, and the spin–orbit shift", "the two mixed elements' chemical potentials differ as the energies of formation of InAs and AlAs do, or as nearly as the contact allows", "InAlAs₂ is an ordered crystal, which stands for the alloy with equal parts"], "caution": "Some of these results are doubtful; see the notes after them.", "electron_barrier_eV": 0.51, "hole_barrier_eV": 0.85, "hse06_band_gap_eV": 1.36, "interface_energy_J_per_m2": 0.34, "interface_energy_with_no_reservoir_J_per_m2": 0.8, "values_are": "means over the cells", "cells_without_a_result": 0, "barrier_standard_error_eV": 0.1, "barrier_standard_error_is": "from the difference between a cell's two interfaces", "chemical_potentials_against_the_elements_eV": {"In": -0.37, "Al": -0.85, "As": -0.37, "Hf": -0.39, "Pd": -0.78}, "cells": [{"contact_face": "(001)", "contact_strains_percent": [0.5, 0.5], "area_angstrom2": 86.3, "formula": "Al20As46Hf58In20Pd25", "electron_barrier_eV": 0.44, "hole_barrier_eV": 0.92, "interface_energy_J_per_m2": 0.43, "rough_electron_barriers_at_the_semiconductors_upper_and_lower_faces_from_the_field_in_its_middle_eV": [0.2, 0.67], "depth_of_the_deepest_atom_whose_bonding_differs_from_the_bulks_angstrom": 4.4, "k_mesh": [4, 4, 1], "largest_force_eV_per_angstrom": 0.053, "relaxation_settled": true, "thickest_mixed_layer_angstrom": 2.8, "contact_atoms": 83, "contact_atoms_over_3.6_angstrom_from_the_semiconductors": 53, "structure_from_the_learned_potential": {"lattice_angstrom": [[4.156, 8.311, 0.0], [-8.311, 4.156, 0.0], [5.21, 2.94, 43.269]], "species": ["Pd", "Pd", "Pd", "Pd", "Pd", "Pd", "Pd", "Pd", "Hf", "As", "Hf", "Hf", "Hf", "Hf", "Hf", "Hf", "As", "As", "As", "As", "Hf", "In", "Hf", "In", "In", "In", "As", "As", "As", "As", "As", "In", "Al", "Al", "Al", "Al", "Al", "As", "As", "As", "As", "As", "As", "In", "In", "In", "In", "In", "As", "As", "As", "As", "As", "Al", "Al", "Al", "Al", "Al", "As", "As", "As", "As", "As", "In", "In", "In", "In", "In", "As", "As", "As", "As", "As", "Al", "Al", "Al", "Al", "Al", "As", "As", "As", "As", "As", "In", "In", "In", "In", "In", "As", "As", "As", "As", "As", "Al", "Al", "Al", "Al", "Al", "Hf", "Pd", "As", "As", "As", "As", "As", "Hf", "Hf", "Hf", "Hf", "Hf", "Hf", "Hf", "Hf", "Hf", "Hf", "Hf", "Hf", "Hf", "Hf", "Hf", "Hf", "Pd", "Pd", "Pd", "Pd", "Pd", "Pd", "Pd", "Pd", "Hf", "Hf", "Hf", "Hf", "Hf", "Hf", "Hf", "Hf", "Hf", "Hf", "Hf", "Hf", "Hf", "Hf", "Hf", "Hf", "Pd", "Pd", "Pd", "Pd", "Pd", "Pd", "Pd", "Pd", "Hf", "Hf", "Hf", "Hf", "Hf", "Hf", "Hf", "Hf", "Hf", "Hf", "Hf", "Hf", "Hf", "Hf", "Hf", "Hf"], "cartesian_positions_angstrom": [[-1.573, 0.669, -15.424], [-6.522, 6.023, -15.372], [-2.713, 4.367, -15.324], [0.563, 5.323, -15.328], [-5.314, 3.091, -15.325], [-0.386, 8.244, -15.284], [-3.65, 7.242, -15.089], [-4.727, 10.082, -15.125], [-2.413, 9.602, -13.801], [-0.636, 3.41, -13.804], [-3.046, 2.204, -13.595], [1.744, 7.088, -13.602], [-4.861, 5.113, -13.397], [-8.19, 4.98, -13.196], [-6.33, 8.029, -13.341], [-1.538, 5.978, -13.148], [-0.329, 8.405, -12.674], [-3.751, 7.619, -12.504], [-6.443, 3.324, -12.004], [-3.219, 4.162, -11.694], [-4.421, 10.19, -11.547], [-1.861, 0.328, -11.106], [-0.925, 3.189, -11.054], [0.978, 5.506, -11.041], [-6.259, 6.5, -10.671], [-2.207, 6.396, -10.223], [-3.894, 0.884, -9.454], [-4.197, 10.361, -8.838], [-0.167, 2.067, -8.532], [-0.112, 5.887, -8.606], [-4.381, 6.408, -8.707], [-1.644, 11.198, -9.366], [-4.154, 4.302, -7.406], [-4.15, 8.406, -7.314], [-0.04, -0.119, -7.321], [-0.006, 4.04, -7.063], [0.063, 8.004, -7.319], [-2.54, 2.807, -8.893], [-6.24, 4.146, -5.967], [-6.178, 8.319, -5.877], [2.082, 8.28, -5.926], [-2.148, 4.188, -5.847], [-2.039, 8.307, -5.984], [-2.078, 10.389, -4.298], [-6.233, 6.233, -4.298], [2.078, 6.233, -4.298], [-2.078, 2.078, -4.298], [-2.078, 6.233, -4.298], [-4.156, 2.078, -2.695], [-4.156, 6.233, -2.695], [-4.156, 10.389, -2.695], [0.0, 2.078, -2.695], [0.0, 6.233, -2.695], [-4.156, 4.156, -1.348], [-4.156, 8.311, -1.348], [0.0, 0.0, -1.348], [0.0, 4.156, -1.348], [0.0, 8.311, -1.348], [-6.233, 4.156, 0.0], [-6.233, 8.311, 0.0], [2.078, 8.311, 0.0], [-2.078, 4.156, 0.0], [-2.078, 8.311, 0.0], [-2.078, 10.389, 1.603], [-6.233, 6.233, 1.603], [2.078, 6.233, 1.603], [-2.078, 2.078, 1.603], [-2.078, 6.233, 1.603], [-4.156, 2.078, 3.206], [-4.156, 6.233, 3.206], [-4.156, 10.389, 3.206], [0.0, 2.078, 3.206], [0.0, 6.233, 3.206], [-4.156, 4.156, 4.554], [-4.156, 8.311, 4.554], [0.0, 0.0, 4.554], [0.0, 4.156, 4.554], [0.0, 8.311, 4.554], [-6.226, 4.155, 5.893], [-6.231, 8.33, 5.938], [2.088, 8.318, 5.949], [-2.085, 4.097, 5.914], [-2.093, 8.334, 5.9], [-2.125, 6.211, 7.416], [-6.135, 6.219, 7.485], [-2.054, 10.416, 7.5], [2.095, 6.251, 7.556], [-2.097, 2.063, 7.581], [-0.094, 6.258, 9.021], [-4.101, 10.248, 9.113], [-4.171, 2.092, 9.181], [0.093, 1.919, 9.219], [-4.127, 6.069, 9.285], [-0.755, 8.303, 10.247], [-0.12, 4.176, 10.258], [-3.372, 8.27, 10.524], [-3.425, 12.023, 10.669], [-4.471, 3.892, 10.887], [-6.136, 6.279, 11.007], [-0.671, 1.261, 11.74], [1.69, 4.645, 11.849], [-1.842, 3.662, 11.872], [0.801, 8.238, 12.211], [-3.424, 10.128, 12.486], [-2.5, 6.906, 12.603], [-6.563, 4.119, 13.402], [-0.331, 5.769, 13.47], [2.714, 7.036, 13.479], [-4.708, 7.964, 13.548], [-1.301, 9.14, 13.611], [-3.595, 4.782, 13.681], [0.541, 2.825, 13.74], [-2.478, 1.894, 13.84], [-3.517, 10.155, 15.459], [-2.458, 6.996, 15.475], [0.641, 7.95, 15.572], [1.68, 4.95, 15.653], [-5.64, 5.957, 15.654], [-0.386, 0.69, 15.64], [-4.647, 2.867, 15.688], [-1.448, 3.927, 15.784], [-0.462, 6.033, 17.386], [0.605, 2.792, 17.312], [-4.468, 8.076, 17.189], [-3.521, 5.042, 17.282], [-2.496, 1.726, 17.234], [2.76, 6.982, 17.343], [-6.721, 3.86, 17.438], [-1.497, 9.011, 17.194], [1.677, 4.9, 18.976], [-5.601, 5.978, 18.993], [-2.514, 7.024, 19.018], [-1.474, 3.873, 19.027], [-0.448, 0.772, 19.026], [-3.525, 10.067, 19.006], [-4.562, 2.83, 18.979], [0.618, 8.057, 18.988], [-0.395, 5.97, 20.957], [0.632, 2.85, 20.981], [-4.598, 8.021, 21.031], [-3.556, 4.915, 20.984], [-2.518, 1.809, 21.0], [2.679, 6.99, 20.981], [-6.649, 3.885, 20.953], [-1.441, 9.08, 21.009], [-2.475, 7.002, 22.633], [-1.425, 3.946, 22.63], [1.678, 4.952, 22.745], [-5.641, 5.912, 22.743], [-4.684, 2.849, 22.709], [0.594, 8.024, 22.743], [-0.393, 0.74, 22.649], [-3.54, 10.119, 22.592], [-0.435, 5.968, 24.356], [0.607, 2.848, 24.328], [-4.517, 8.043, 24.422], [-3.524, 4.912, 24.322], [-2.511, 1.842, 24.264], [2.753, 7.001, 24.392], [-6.722, 3.816, 24.417], [-1.544, 9.067, 24.429], [-2.467, 6.886, 26.485], [-1.479, 3.87, 26.313], [1.673, 4.924, 26.312], [-5.625, 5.9, 26.265], [-4.576, 2.837, 26.349], [0.627, 8.117, 26.266], [-0.491, 0.876, 26.368], [-3.57, 10.09, 26.576]]}, "structure_relaxed_in_r2scan": {"lattice_angstrom": [[4.156, 8.311, 0.0], [-8.311, 4.156, 0.0], [5.202, 2.944, 43.286]], "species": ["Pd", "Pd", "Pd", "Pd", "Pd", "Pd", "Pd", "Pd", "Hf", "As", "Hf", "Hf", "Hf", "Hf", "Hf", "Hf", "As", "As", "As", "As", "Hf", "In", "Hf", "In", "In", "In", "As", "As", "As", "As", "As", "In", "Al", "Al", "Al", "Al", "Al", "As", "As", "As", "As", "As", "As", "In", "In", "In", "In", "In", "As", "As", "As", "As", "As", "Al", "Al", "Al", "Al", "Al", "As", "As", "As", "As", "As", "In", "In", "In", "In", "In", "As", "As", "As", "As", "As", "Al", "Al", "Al", "Al", "Al", "As", "As", "As", "As", "As", "In", "In", "In", "In", "In", "As", "As", "As", "As", "As", "Al", "Al", "Al", "Al", "Al", "Hf", "Pd", "As", "As", "As", "As", "As", "Hf", "Hf", "Hf", "Hf", "Hf", "Hf", "Hf", "Hf", "Hf", "Hf", "Hf", "Hf", "Hf", "Hf", "Hf", "Hf", "Pd", "Pd", "Pd", "Pd", "Pd", "Pd", "Pd", "Pd", "Hf", "Hf", "Hf", "Hf", "Hf", "Hf", "Hf", "Hf", "Hf", "Hf", "Hf", "Hf", "Hf", "Hf", "Hf", "Hf", "Pd", "Pd", "Pd", "Pd", "Pd", "Pd", "Pd", "Pd", "Hf", "Hf", "Hf", "Hf", "Hf", "Hf", "Hf", "Hf", "Hf", "Hf", "Hf", "Hf", "Hf", "Hf", "Hf", "Hf"], "cartesian_positions_angstrom": [[-1.57, 0.666, -15.383], [-6.546, 6.045, -15.361], [-2.694, 4.334, -15.372], [0.607, 5.276, -15.368], [-5.307, 3.068, -15.377], [-0.459, 8.222, -15.368], [-3.518, 7.266, -15.252], [-4.702, 10.122, -15.2], [-2.424, 9.65, -13.868], [-0.666, 3.349, -13.787], [-3.092, 2.143, -13.586], [1.75, 7.046, -13.589], [-4.784, 5.134, -13.445], [-8.153, 4.951, -13.153], [-6.411, 8.024, -13.247], [-1.512, 5.92, -13.095], [-0.366, 8.358, -12.755], [-3.793, 7.58, -12.636], [-6.411, 3.305, -11.979], [-3.216, 4.123, -11.716], [-4.392, 10.148, -11.546], [-1.797, 0.272, -11.085], [-0.903, 3.168, -11.037], [1.012, 5.553, -10.997], [-6.297, 6.504, -10.678], [-2.188, 6.409, -10.215], [-3.821, 0.837, -9.444], [-4.19, 10.366, -8.825], [-0.123, 2.048, -8.494], [-0.102, 5.873, -8.594], [-4.396, 6.38, -8.742], [-1.597, 11.082, -9.368], [-4.181, 4.27, -7.451], [-4.174, 8.374, -7.338], [-0.02, -0.132, -7.294], [-0.032, 4.03, -7.045], [0.082, 7.976, -7.307], [-2.482, 2.762, -8.855], [-6.222, 4.152, -5.943], [-6.189, 8.317, -5.867], [2.091, 8.282, -5.902], [-2.19, 4.184, -5.842], [-2.048, 8.306, -5.985], [-2.078, 10.389, -4.298], [-6.233, 6.233, -4.298], [2.078, 6.233, -4.298], [-2.078, 2.078, -4.298], [-2.078, 6.233, -4.298], [-4.156, 2.078, -2.695], [-4.156, 6.233, -2.695], [-4.156, 10.389, -2.695], [0.0, 2.078, -2.695], [0.0, 6.233, -2.695], [-4.156, 4.156, -1.348], [-4.156, 8.311, -1.348], [0.0, 0.0, -1.348], [0.0, 4.156, -1.348], [0.0, 8.311, -1.348], [-6.233, 4.156, 0.0], [-6.233, 8.311, 0.0], [2.078, 8.311, 0.0], [-2.078, 4.156, 0.0], [-2.078, 8.311, 0.0], [-2.078, 10.389, 1.603], [-6.233, 6.233, 1.603], [2.078, 6.233, 1.603], [-2.078, 2.078, 1.603], [-2.078, 6.233, 1.603], [-4.156, 2.078, 3.206], [-4.156, 6.233, 3.206], [-4.156, 10.389, 3.206], [0.0, 2.078, 3.206], [0.0, 6.233, 3.206], [-4.156, 4.156, 4.554], [-4.156, 8.311, 4.554], [0.0, 0.0, 4.554], [0.0, 4.156, 4.554], [0.0, 8.311, 4.554], [-6.226, 4.178, 5.897], [-6.23, 8.327, 5.92], [2.084, 8.339, 5.926], [-2.084, 4.102, 5.888], [-2.088, 8.338, 5.902], [-2.115, 6.2, 7.411], [-6.142, 6.244, 7.516], [-2.055, 10.432, 7.51], [2.111, 6.261, 7.516], [-2.095, 2.083, 7.574], [-0.06, 6.225, 8.98], [-4.121, 10.283, 9.107], [-4.16, 2.11, 9.176], [0.067, 1.936, 9.192], [-4.105, 6.105, 9.259], [-0.716, 8.278, 10.173], [-0.091, 4.159, 10.26], [-3.311, 8.323, 10.484], [-3.368, 12.07, 10.614], [-4.599, 3.815, 10.96], [-6.066, 6.241, 11.002], [-0.614, 1.28, 11.72], [1.716, 4.631, 11.855], [-1.765, 3.679, 11.948], [0.777, 8.223, 12.148], [-3.435, 10.133, 12.457], [-2.54, 6.898, 12.544], [-6.581, 4.077, 13.469], [-0.332, 5.816, 13.426], [2.702, 7.042, 13.459], [-4.711, 7.964, 13.591], [-1.313, 9.144, 13.572], [-3.666, 4.798, 13.628], [0.59, 2.782, 13.753], [-2.486, 1.867, 13.794], [-3.532, 10.145, 15.427], [-2.469, 6.995, 15.464], [0.627, 7.966, 15.566], [1.667, 4.952, 15.64], [-5.626, 5.943, 15.707], [-0.412, 0.699, 15.665], [-4.631, 2.849, 15.676], [-1.466, 3.929, 15.703], [-0.433, 5.981, 17.339], [0.586, 2.837, 17.299], [-4.505, 8.062, 17.213], [-3.521, 4.943, 17.316], [-2.507, 1.784, 17.269], [2.707, 6.98, 17.332], [-6.698, 3.847, 17.347], [-1.481, 9.04, 17.233], [1.664, 4.908, 19.017], [-5.612, 5.966, 19.012], [-2.507, 7.0, 19.008], [-1.465, 3.869, 19.038], [-0.435, 0.763, 19.034], [-3.543, 10.094, 19.002], [-4.577, 2.833, 19.004], [0.616, 8.035, 19.002], [-0.418, 5.959, 20.958], [0.621, 2.837, 20.965], [-4.58, 8.027, 20.986], [-3.55, 4.912, 20.96], [-2.514, 1.796, 20.967], [2.686, 6.992, 20.967], [-6.655, 3.874, 20.956], [-1.462, 9.071, 20.968], [-2.492, 6.997, 22.65], [-1.451, 3.894, 22.654], [1.676, 4.926, 22.693], [-5.631, 5.938, 22.678], [-4.623, 2.826, 22.664], [0.605, 8.033, 22.68], [-0.422, 0.747, 22.668], [-3.554, 10.115, 22.635], [-0.431, 5.977, 24.338], [0.622, 2.832, 24.34], [-4.536, 8.039, 24.409], [-3.549, 4.91, 24.329], [-2.528, 1.815, 24.324], [2.726, 6.991, 24.386], [-6.693, 3.825, 24.405], [-1.527, 9.078, 24.42], [-2.481, 6.919, 26.43], [-1.468, 3.883, 26.25], [1.666, 4.904, 26.294], [-5.618, 5.919, 26.263], [-4.582, 2.836, 26.371], [0.591, 8.09, 26.281], [-0.456, 0.825, 26.336], [-3.566, 10.077, 26.51]]}}, {"contact_face": "(001)", "contact_strains_percent": [-5.3, -5.3], "area_angstrom2": 86.3, "formula": "Al20As46Hf55In20Pd28", "electron_barrier_eV": 0.57, "hole_barrier_eV": 0.79, "interface_energy_J_per_m2": 0.31, "rough_electron_barriers_at_the_semiconductors_upper_and_lower_faces_from_the_field_in_its_middle_eV": [0.43, 0.7], "k_mesh": [4, 4, 1], "largest_force_eV_per_angstrom": 0.115, "relaxation_settled": true, "thickest_mixed_layer_angstrom": 3.1, "contact_atoms": 83, "contact_atoms_over_3.6_angstrom_from_the_semiconductors": 54, "structure_from_the_learned_potential": {"lattice_angstrom": [[4.156, 8.311, 0.0], [-8.311, 4.156, 0.0], [3.047, -1.256, 42.637]], "species": ["Pd", "Pd", "Pd", "Pd", "Pd", "Pd", "Pd", "Pd", "Pd", "As", "Hf", "Hf", "Hf", "Hf", "Hf", "Hf", "Hf", "Hf", "As", "As", "As", "As", "Hf", "Pd", "In", "In", "In", "In", "As", "As", "As", "As", "As", "In", "Al", "Al", "Al", "Al", "Al", "As", "As", "As", "As", "As", "In", "In", "In", "In", "In", "As", "As", "As", "As", "As", "Al", "Al", "Al", "Al", "Al", "As", "As", "As", "As", "As", "In", "In", "In", "In", "In", "As", "As", "As", "As", "As", "Al", "Al", "Al", "Al", "Al", "As", "As", "As", "As", "As", "In", "In", "In", "In", "In", "As", "As", "As", "As", "As", "Al", "Al", "Al", "Al", "Al", "Hf", "As", "As", "As", "As", "As", "As", "Hf", "Hf", "Hf", "Hf", "Hf", "Hf", "Hf", "Hf", "Hf", "Pd", "Pd", "Pd", "Pd", "Pd", "Pd", "Pd", "Pd", "Pd", "Hf", "Hf", "Hf", "Hf", "Hf", "Hf", "Hf", "Hf", "Hf", "Hf", "Hf", "Hf", "Hf", "Hf", "Hf", "Hf", "Hf", "Hf", "Pd", "Pd", "Pd", "Pd", "Pd", "Pd", "Pd", "Pd", "Pd", "Hf", "Hf", "Hf", "Hf", "Hf", "Hf", "Hf", "Hf", "Hf", "Hf", "Hf", "Hf", "Hf", "Hf", "Hf", "Hf", "Hf", "Hf"], "cartesian_positions_angstrom": [[2.286, 8.98, -15.497], [-0.491, 3.415, -15.318], [-3.022, 11.501, -15.425], [-5.679, 6.081, -15.292], [-1.908, 7.332, -15.165], [-3.116, 4.664, -14.988], [1.063, 5.83, -14.942], [-4.601, 8.805, -15.038], [-4.385, 2.182, -14.832], [-7.96, 5.372, -14.066], [0.314, 8.106, -13.754], [-2.43, 9.589, -13.485], [-5.078, 11.329, -13.478], [-1.881, 2.262, -13.145], [-1.019, 5.298, -13.115], [-6.811, 7.695, -13.254], [-3.823, 6.685, -13.174], [-5.817, 4.19, -13.099], [-4.722, 8.99, -12.291], [-1.524, 7.682, -11.801], [-3.361, 4.24, -12.194], [1.884, 8.32, -11.516], [-0.232, 10.064, -11.366], [0.006, 3.858, -11.033], [-6.26, 5.948, -10.596], [-2.998, 11.279, -10.879], [1.805, 5.781, -10.253], [-1.984, 5.727, -9.966], [0.274, 2.104, -8.5], [-4.274, 10.376, -8.756], [-0.164, 10.429, -8.697], [-4.261, 6.203, -8.753], [0.011, 6.256, -8.372], [-1.884, 2.276, -9.863], [-4.212, 4.183, -7.298], [-4.105, 8.293, -7.383], [-0.035, -0.068, -7.285], [0.059, 4.164, -7.103], [-0.007, 8.418, -7.215], [-6.266, 4.139, -5.921], [-6.125, 8.314, -5.893], [2.079, 8.33, -5.904], [-2.116, 4.142, -5.917], [-2.097, 8.323, -5.925], [-2.078, 10.389, -4.298], [-6.233, 6.233, -4.298], [2.078, 6.233, -4.298], [-2.078, 2.078, -4.298], [-2.078, 6.233, -4.298], [-4.156, 2.078, -2.695], [-4.156, 6.233, -2.695], [-4.156, 10.389, -2.695], [0.0, 2.078, -2.695], [0.0, 6.233, -2.695], [-4.156, 4.156, -1.348], [-4.156, 8.311, -1.348], [0.0, 0.0, -1.348], [0.0, 4.156, -1.348], [0.0, 8.311, -1.348], [-6.233, 4.156, 0.0], [-6.233, 8.311, 0.0], [2.078, 8.311, 0.0], [-2.078, 4.156, 0.0], [-2.078, 8.311, 0.0], [-2.078, 10.389, 1.603], [-6.233, 6.233, 1.603], [2.078, 6.233, 1.603], [-2.078, 2.078, 1.603], [-2.078, 6.233, 1.603], [-4.156, 2.078, 3.206], [-4.156, 6.233, 3.206], [-4.156, 10.389, 3.206], [0.0, 2.078, 3.206], [0.0, 6.233, 3.206], [-4.156, 4.156, 4.554], [-4.156, 8.311, 4.554], [0.0, 0.0, 4.554], [0.0, 4.156, 4.554], [0.0, 8.311, 4.554], [-6.256, 4.168, 5.966], [-6.241, 8.329, 5.867], [2.093, 8.33, 5.97], [-2.066, 4.097, 5.892], [-2.079, 8.354, 5.873], [-1.89, 6.24, 7.359], [1.987, 6.203, 7.511], [-6.277, 6.312, 7.51], [-2.158, 10.366, 7.556], [-2.028, 2.103, 7.623], [-4.032, 6.272, 8.866], [-0.044, 10.364, 9.158], [-4.265, 10.18, 9.201], [-0.028, 5.865, 9.106], [0.074, 2.102, 9.318], [0.283, 7.812, 10.479], [4.123, 8.181, 10.353], [-3.988, 8.042, 10.539], [-4.536, 4.512, 10.449], [-0.01, 3.344, 11.602], [-0.058, 10.354, 11.786], [-1.784, 8.089, 11.916], [2.439, 9.004, 12.02], [-2.521, 4.382, 11.899], [-5.55, 6.532, 11.96], [-2.614, 11.642, 12.122], [1.272, 5.938, 12.1], [3.34, 6.931, 13.719], [-3.495, 7.054, 13.736], [0.689, 1.334, 13.711], [0.538, 8.123, 13.805], [-4.785, 4.354, 13.746], [-0.883, 5.467, 13.772], [-2.013, 2.638, 13.906], [1.93, 4.119, 13.901], [-2.178, 9.8, 14.005], [-4.292, 9.005, 15.59], [-0.016, 10.408, 15.509], [2.704, 8.906, 15.682], [-0.065, 3.462, 15.678], [-1.468, 7.565, 15.71], [-5.617, 6.225, 15.713], [-2.865, 11.851, 15.724], [-2.822, 4.848, 15.708], [1.292, 6.214, 15.742], [-4.91, 4.12, 17.488], [-2.169, 2.736, 17.531], [0.602, 1.381, 17.532], [-2.146, 9.696, 17.514], [0.602, 8.319, 17.518], [3.384, 6.902, 17.535], [-3.549, 6.932, 17.514], [-0.772, 5.51, 17.548], [1.998, 4.142, 17.57], [-2.836, 11.764, 19.673], [-0.09, 10.384, 19.708], [2.689, 8.988, 19.695], [-4.216, 8.994, 19.695], [-1.477, 7.616, 19.672], [1.301, 6.229, 19.699], [-5.612, 6.197, 19.677], [-2.869, 4.828, 19.674], [-0.093, 3.43, 19.71], [3.416, 6.907, 21.54], [-2.152, 9.707, 21.568], [0.581, 8.313, 21.537], [2.025, 4.13, 21.507], [-3.55, 6.902, 21.546], [-0.8, 5.541, 21.518], [0.649, 1.339, 21.575], [-4.938, 4.132, 21.594], [-2.205, 2.763, 21.57], [-2.851, 11.749, 23.476], [-0.099, 10.354, 23.481], [2.668, 8.968, 23.348], [-4.242, 8.989, 23.408], [-1.471, 7.6, 23.39], [1.3, 6.209, 23.367], [-5.612, 6.23, 23.437], [-2.854, 4.831, 23.421], [-0.072, 3.462, 23.322], [3.326, 6.921, 25.549], [-2.21, 9.618, 25.617], [0.634, 8.233, 25.598], [1.981, 4.16, 25.605], [-3.522, 6.918, 25.584], [-0.752, 5.498, 25.558], [0.529, 1.442, 25.5], [-4.901, 4.157, 25.566], [-2.087, 2.721, 25.531]]}, "structure_relaxed_in_r2scan": {"lattice_angstrom": [[4.156, 8.311, 0.0], [-8.311, 4.156, 0.0], [2.991, -1.29, 42.75]], "species": ["Pd", "Pd", "Pd", "Pd", "Pd", "Pd", "Pd", "Pd", "Pd", "As", "Hf", "Hf", "Hf", "Hf", "Hf", "Hf", "Hf", "Hf", "As", "As", "As", "As", "Hf", "Pd", "In", "In", "In", "In", "As", "As", "As", "As", "As", "In", "Al", "Al", "Al", "Al", "Al", "As", "As", "As", "As", "As", "In", "In", "In", "In", "In", "As", "As", "As", "As", "As", "Al", "Al", "Al", "Al", "Al", "As", "As", "As", "As", "As", "In", "In", "In", "In", "In", "As", "As", "As", "As", "As", "Al", "Al", "Al", "Al", "Al", "As", "As", "As", "As", "As", "In", "In", "In", "In", "In", "As", "As", "As", "As", "As", "Al", "Al", "Al", "Al", "Al", "Hf", "As", "As", "As", "As", "As", "As", "Hf", "Hf", "Hf", "Hf", "Hf", "Hf", "Hf", "Hf", "Hf", "Pd", "Pd", "Pd", "Pd", "Pd", "Pd", "Pd", "Pd", "Pd", "Hf", "Hf", "Hf", "Hf", "Hf", "Hf", "Hf", "Hf", "Hf", "Hf", "Hf", "Hf", "Hf", "Hf", "Hf", "Hf", "Hf", "Hf", "Pd", "Pd", "Pd", "Pd", "Pd", "Pd", "Pd", "Pd", "Pd", "Hf", "Hf", "Hf", "Hf", "Hf", "Hf", "Hf", "Hf", "Hf", "Hf", "Hf", "Hf", "Hf", "Hf", "Hf", "Hf", "Hf", "Hf"], "cartesian_positions_angstrom": [[2.294, 9.094, -15.472], [-0.476, 3.415, -15.35], [-2.799, 11.574, -15.447], [-5.642, 6.063, -15.358], [-1.926, 7.366, -15.206], [-3.026, 4.813, -15.247], [1.106, 5.735, -14.926], [-4.582, 8.702, -15.056], [-4.194, 2.372, -14.558], [-7.89, 5.374, -14.175], [0.309, 8.058, -13.897], [-2.387, 9.587, -13.572], [-5.07, 11.253, -13.585], [-1.659, 2.11, -12.919], [-1.041, 5.251, -13.137], [-6.735, 7.724, -13.252], [-3.804, 6.628, -13.158], [-5.899, 4.182, -12.973], [-4.636, 8.981, -12.295], [-1.415, 7.64, -11.847], [-3.385, 4.034, -12.521], [1.897, 8.202, -11.551], [-0.183, 10.014, -11.358], [-0.003, 3.798, -11.092], [-6.296, 5.972, -10.573], [-2.939, 11.169, -10.755], [1.72, 5.725, -10.245], [-1.945, 5.644, -10.01], [0.25, 2.105, -8.451], [-4.356, 10.373, -8.719], [-0.201, 10.402, -8.697], [-4.237, 6.206, -8.785], [-0.036, 6.258, -8.329], [-1.9, 2.319, -9.834], [-4.229, 4.192, -7.325], [-4.115, 8.277, -7.384], [-0.06, -0.068, -7.27], [0.036, 4.169, -7.08], [-0.026, 8.397, -7.198], [-6.272, 4.138, -5.918], [-6.136, 8.31, -5.881], [2.06, 8.334, -5.885], [-2.147, 4.143, -5.905], [-2.118, 8.324, -5.906], [-2.078, 10.389, -4.298], [-6.233, 6.233, -4.298], [2.078, 6.233, -4.298], [-2.078, 2.078, -4.298], [-2.078, 6.233, -4.298], [-4.156, 2.078, -2.695], [-4.156, 6.233, -2.695], [-4.156, 10.389, -2.695], [0.0, 2.078, -2.695], [0.0, 6.233, -2.695], [-4.156, 4.156, -1.348], [-4.156, 8.311, -1.348], [0.0, 0.0, -1.348], [0.0, 4.156, -1.348], [0.0, 8.311, -1.348], [-6.233, 4.156, 0.0], [-6.233, 8.311, 0.0], [2.078, 8.311, 0.0], [-2.078, 4.156, 0.0], [-2.078, 8.311, 0.0], [-2.078, 10.389, 1.603], [-6.233, 6.233, 1.603], [2.078, 6.233, 1.603], [-2.078, 2.078, 1.603], [-2.078, 6.233, 1.603], [-4.156, 2.078, 3.206], [-4.156, 6.233, 3.206], [-4.156, 10.389, 3.206], [0.0, 2.078, 3.206], [0.0, 6.233, 3.206], [-4.156, 4.156, 4.554], [-4.156, 8.311, 4.554], [0.0, 0.0, 4.554], [0.0, 4.156, 4.554], [0.0, 8.311, 4.554], [-6.256, 4.155, 5.958], [-6.24, 8.329, 5.86], [2.092, 8.325, 5.955], [-2.072, 4.099, 5.884], [-2.078, 8.362, 5.868], [-1.93, 6.241, 7.356], [1.994, 6.198, 7.509], [-6.295, 6.306, 7.492], [-2.162, 10.359, 7.566], [-2.015, 2.098, 7.605], [-4.071, 6.307, 8.865], [-0.026, 10.359, 9.134], [-4.262, 10.173, 9.208], [-0.045, 5.847, 9.071], [0.064, 2.098, 9.307], [0.22, 7.786, 10.443], [4.135, 8.177, 10.361], [-4.023, 8.046, 10.614], [-4.488, 4.452, 10.356], [-0.075, 3.366, 11.583], [-0.059, 10.331, 11.804], [-1.775, 8.064, 11.924], [2.498, 9.087, 12.029], [-2.589, 4.431, 11.947], [-5.578, 6.406, 11.953], [-2.623, 11.58, 12.125], [1.368, 6.066, 12.063], [3.396, 6.966, 13.686], [-3.485, 6.974, 13.659], [0.687, 1.343, 13.661], [0.596, 8.15, 13.798], [-4.84, 4.333, 13.75], [-0.841, 5.537, 13.669], [-2.03, 2.682, 13.932], [1.943, 4.14, 13.787], [-2.15, 9.746, 13.987], [-4.319, 9.018, 15.546], [-0.014, 10.44, 15.568], [2.727, 8.912, 15.689], [-0.013, 3.45, 15.668], [-1.447, 7.57, 15.692], [-5.6, 6.241, 15.685], [-2.824, 11.85, 15.71], [-2.84, 4.886, 15.702], [1.308, 6.2, 15.725], [-4.903, 4.139, 17.516], [-2.144, 2.76, 17.534], [0.624, 1.389, 17.522], [-2.142, 9.694, 17.547], [0.622, 8.324, 17.51], [3.406, 6.892, 17.527], [-3.538, 6.95, 17.518], [-0.754, 5.52, 17.528], [2.019, 4.149, 17.581], [-2.834, 11.778, 19.65], [-0.061, 10.386, 19.684], [2.709, 8.998, 19.641], [-4.209, 8.995, 19.701], [-1.455, 7.609, 19.64], [1.313, 6.236, 19.66], [-5.602, 6.213, 19.661], [-2.836, 4.844, 19.636], [-0.076, 3.445, 19.681], [3.42, 6.913, 21.561], [-2.142, 9.696, 21.562], [0.599, 8.308, 21.554], [2.026, 4.142, 21.517], [-3.535, 6.907, 21.607], [-0.781, 5.548, 21.573], [0.663, 1.35, 21.633], [-4.92, 4.137, 21.575], [-2.174, 2.772, 21.602], [-2.826, 11.741, 23.531], [-0.09, 10.36, 23.546], [2.69, 8.978, 23.41], [-4.225, 9.001, 23.492], [-1.458, 7.625, 23.458], [1.326, 6.223, 23.437], [-5.599, 6.23, 23.523], [-2.855, 4.826, 23.505], [-0.042, 3.48, 23.427], [3.368, 6.944, 25.588], [-2.186, 9.621, 25.679], [0.655, 8.264, 25.633], [2.032, 4.185, 25.678], [-3.521, 6.92, 25.623], [-0.757, 5.541, 25.571], [0.556, 1.424, 25.54], [-4.913, 4.126, 25.653], [-2.074, 2.715, 25.562]]}}, {"contact_face": "(101)", "contact_strains_percent": [0.1, -6.6], "area_angstrom2": 51.8, "formula": "Al11As29Hf29In12Pd12", "electron_barrier_eV": 0.52, "hole_barrier_eV": 0.84, "interface_energy_J_per_m2": 0.29, "rough_electron_barriers_at_the_semiconductors_upper_and_lower_faces_from_the_field_in_its_middle_eV": [0.43, 0.61], "k_mesh": [6, 4, 1], "largest_force_eV_per_angstrom": 0.077, "relaxation_settled": true, "thickest_mixed_layer_angstrom": 2.1, "contact_atoms": 41, "contact_atoms_over_3.6_angstrom_from_the_semiconductors": 22, "structure_from_the_learned_potential": {"lattice_angstrom": [[4.156, 4.156, 0.0], [-8.311, 4.156, 0.0], [0.827, 0.286, 40.01]], "species": ["Hf", "Hf", "Hf", "Pd", "Pd", "Pd", "Hf", "Hf", "Hf", "As", "Hf", "Hf", "As", "As", "Hf", "As", "In", "In", "In", "As", "As", "As", "Al", "Al", "Al", "As", "As", "As", "In", "In", "In", "As", "As", "As", "Al", "Al", "Al", "As", "As", "As", "In", "In", "In", "As", "As", "As", "Al", "Al", "Al", "As", "As", "As", "In", "In", "In", "As", "As", "As", "Al", "Al", "As", "As", "Hf", "As", "As", "Hf", "Hf", "Hf", "Hf", "Pd", "Pd", "Pd", "Hf", "Hf", "Hf", "Hf", "Hf", "Hf", "Pd", "Pd", "Pd", "Hf", "Hf", "Hf", "Hf", "Hf", "Hf", "Pd", "Pd", "Pd", "Hf", "Hf", "Hf"], "cartesian_positions_angstrom": [[3.112, 4.72, -16.56], [-3.711, 6.081, -16.503], [-2.3, 3.37, -16.466], [0.427, 5.113, -15.791], [-6.276, 6.21, -15.929], [-4.83, 3.582, -15.554], [-7.216, 4.072, -14.492], [-0.008, 2.854, -14.409], [-1.928, 5.36, -14.1], [2.751, 4.6, -13.772], [-3.083, 2.433, -13.368], [-5.062, 6.056, -13.314], [-6.254, 3.542, -12.097], [-0.516, 4.019, -12.078], [0.122, 1.355, -11.628], [-3.472, 4.506, -11.769], [2.532, 2.836, -10.514], [-2.468, 1.736, -10.366], [-2.186, 6.051, -9.975], [0.085, 2.052, -8.905], [-0.051, 6.23, -8.496], [-4.272, 6.288, -8.439], [-4.178, 4.194, -7.173], [0.032, 0.101, -7.273], [0.027, 4.055, -7.336], [-6.252, 4.166, -5.873], [2.086, 4.167, -5.937], [-2.039, 4.13, -5.931], [-2.078, 6.233, -4.298], [-6.233, 6.233, -4.298], [-2.078, 2.078, -4.298], [-4.156, 2.078, -2.695], [-4.156, 6.233, -2.695], [0.0, 2.078, -2.695], [-4.156, 4.156, -1.348], [0.0, 0.0, -1.348], [0.0, 4.156, -1.348], [-6.233, 4.156, 0.0], [2.078, 4.156, 0.0], [-2.078, 4.156, 0.0], [-2.078, 6.233, 1.603], [-6.233, 6.233, 1.603], [-2.078, 2.078, 1.603], [-4.156, 2.078, 3.206], [-4.156, 6.233, 3.206], [0.0, 2.078, 3.206], [-4.156, 4.156, 4.554], [0.0, 0.0, 4.554], [0.0, 4.156, 4.554], [-6.253, 4.195, 5.974], [2.098, 4.086, 5.962], [-2.079, 4.163, 5.812], [-1.968, 2.126, 7.381], [-2.232, 6.169, 7.437], [-6.218, 6.221, 7.72], [-4.162, 2.08, 8.791], [-0.108, 2.148, 9.228], [-4.066, 6.155, 9.322], [0.424, 4.348, 10.173], [-4.518, 3.932, 10.246], [2.448, 3.863, 11.556], [-6.547, 4.539, 11.657], [-0.412, 2.108, 11.906], [-2.913, 3.247, 12.137], [-1.127, 5.119, 12.15], [-3.639, 6.14, 12.078], [1.111, 5.044, 13.602], [-5.025, 3.564, 13.718], [2.164, 2.24, 13.773], [-7.906, 4.109, 13.906], [-1.399, 5.332, 14.866], [-0.259, 2.62, 14.795], [-4.002, 5.771, 15.63], [-2.75, 2.967, 15.763], [2.926, 4.333, 15.965], [-5.451, 3.231, 16.86], [1.528, 1.792, 16.871], [0.138, 4.592, 16.904], [-3.819, 7.53, 17.935], [-1.06, 2.209, 17.842], [-2.473, 4.871, 17.804], [-4.888, 5.188, 19.146], [2.026, 3.817, 19.143], [-3.489, 2.46, 19.122], [-2.19, 6.799, 20.029], [0.543, 1.279, 20.019], [-0.817, 4.073, 20.044], [-4.532, 7.222, 21.38], [-1.79, 1.743, 21.413], [-3.149, 4.472, 21.431], [-5.794, 4.676, 22.199], [1.163, 3.341, 22.205], [-0.236, 6.14, 22.229]]}, "structure_relaxed_in_r2scan": {"lattice_angstrom": [[4.156, 4.156, 0.0], [-8.311, 4.156, 0.0], [0.677, 0.325, 39.977]], "species": ["Hf", "Hf", "Hf", "Pd", "Pd", "Pd", "Hf", "Hf", "Hf", "As", "Hf", "Hf", "As", "As", "Hf", "As", "In", "In", "In", "As", "As", "As", "Al", "Al", "Al", "As", "As", "As", "In", "In", "In", "As", "As", "As", "Al", "Al", "Al", "As", "As", "As", "In", "In", "In", "As", "As", "As", "Al", "Al", "Al", "As", "As", "As", "In", "In", "In", "As", "As", "As", "Al", "Al", "As", "As", "Hf", "As", "As", "Hf", "Hf", "Hf", "Hf", "Pd", "Pd", "Pd", "Hf", "Hf", "Hf", "Hf", "Hf", "Hf", "Pd", "Pd", "Pd", "Hf", "Hf", "Hf", "Hf", "Hf", "Hf", "Pd", "Pd", "Pd", "Hf", "Hf", "Hf"], "cartesian_positions_angstrom": [[3.107, 4.699, -16.777], [-3.708, 5.982, -16.679], [-2.314, 3.35, -16.593], [0.593, 5.078, -15.57], [-6.101, 6.303, -15.836], [-4.522, 3.619, -14.992], [-7.22, 3.974, -14.696], [-0.121, 2.611, -14.558], [-1.914, 5.288, -14.134], [2.724, 4.431, -13.883], [-2.955, 2.364, -13.164], [-5.052, 5.932, -13.24], [-6.327, 3.373, -12.271], [-0.483, 3.814, -12.208], [0.078, 1.223, -11.742], [-3.464, 4.458, -11.663], [2.409, 2.791, -10.503], [-2.287, 1.762, -10.199], [-2.195, 6.098, -9.97], [0.108, 2.069, -8.831], [-0.042, 6.229, -8.505], [-4.297, 6.297, -8.45], [-4.177, 4.2, -7.182], [0.021, 0.092, -7.26], [0.011, 4.073, -7.305], [-6.25, 4.163, -5.871], [2.074, 4.171, -5.915], [-2.056, 4.138, -5.913], [-2.078, 6.233, -4.298], [-6.233, 6.233, -4.298], [-2.078, 2.078, -4.298], [-4.156, 2.078, -2.695], [-4.156, 6.233, -2.695], [0.0, 2.078, -2.695], [-4.156, 4.156, -1.348], [0.0, 0.0, -1.348], [0.0, 4.156, -1.348], [-6.233, 4.156, 0.0], [2.078, 4.156, 0.0], [-2.078, 4.156, 0.0], [-2.078, 6.233, 1.603], [-6.233, 6.233, 1.603], [-2.078, 2.078, 1.603], [-4.156, 2.078, 3.206], [-4.156, 6.233, 3.206], [0.0, 2.078, 3.206], [-4.156, 4.156, 4.554], [0.0, 0.0, 4.554], [0.0, 4.156, 4.554], [-6.25, 4.189, 5.957], [2.097, 4.081, 5.92], [-2.066, 4.244, 5.826], [-1.952, 2.136, 7.291], [-2.138, 6.227, 7.537], [-6.174, 6.221, 7.678], [-4.017, 2.178, 8.841], [-0.097, 2.139, 9.133], [-4.09, 6.062, 9.287], [0.279, 4.332, 10.153], [-4.266, 3.852, 10.594], [2.165, 3.795, 11.672], [-6.506, 4.615, 11.737], [-0.43, 1.7, 11.754], [-2.231, 3.105, 13.066], [-1.116, 5.66, 11.781], [-3.716, 6.411, 11.92], [0.719, 4.865, 13.744], [-4.787, 3.605, 13.516], [2.116, 2.195, 13.866], [-7.596, 3.802, 14.297], [-2.145, 5.341, 14.17], [-0.454, 2.237, 14.579], [-4.163, 5.674, 15.911], [-2.789, 2.948, 15.89], [2.763, 4.298, 16.007], [-5.701, 3.142, 16.583], [1.267, 1.774, 16.801], [-0.132, 4.564, 16.751], [-3.88, 7.65, 18.107], [-1.146, 2.21, 18.11], [-2.486, 4.938, 18.129], [-5.104, 5.164, 18.941], [1.838, 3.817, 19.004], [-3.718, 2.447, 18.94], [-2.228, 6.85, 20.144], [0.5, 1.32, 20.102], [-0.85, 4.149, 20.196], [-4.742, 7.172, 21.112], [-2.032, 1.684, 21.101], [-3.409, 4.381, 21.065], [-5.851, 4.729, 22.248], [1.1, 3.376, 22.248], [-0.249, 6.222, 22.466]]}}], "notes_on_the_results": {"notes": ["in cells 1, 2 and 3 the two interfaces together are rich in the semiconductor's anions, as the search could choose among a face's endings and add atoms; a real contact with fewer to draw on could have another barrier", "in all of its cells the two crystals have mixed, so the interface isn't abrupt: the barrier there is that of the mixed layer found, and not of the contact's own crystal and face, and the interface energy includes the heat of that reaction, as far as this thin cell and short search let it go", "the search could add or remove atoms at the chemical potentials given, as if from a reservoir, and the interface energy includes what that gained; had the two crystals been their only source, with pure elements left over or the alloy's proportions shifted, the same cells would give 0.80 J/m², or less if those elements reacted in turn", "along (001) this ordered alloy is a stack of pure planes, and the search tried only three of each face's four endings, so which parent compound's layer meets the contact, and a surplus of up to a plane, may come from that limit or from only a slight preference"]}, "run_times": ["structure search with the learned potential PET-MAD, 3 runs (93 to 169 atoms): 448 to 614 s each on 16 vCPUs (AMD EPYC, Intel Xeon).", "r²SCAN relaxation in our DFT code, 3 runs (93 to 169 atoms): 470 to 1,121 s each on 16 vCPUs (AMD EPYC).", "r²SCAN single point in our DFT code (169 atoms): 2,580 s on 60 vCPUs (Intel Xeon).", "r²SCAN single point in our DFT code (169 atoms): 263 s on 60 vCPUs (Intel Xeon).", "r²SCAN single point in our DFT code (93 atoms): 197 s on 16 vCPUs (AMD EPYC)."]}